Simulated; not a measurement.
{"formula": "Ti6RuAs2", "space_group": "P-62m", "property": "electric field gradients and quadrupole couplings", "method": {"name": "r²SCAN", "program": "dft", "known_error": "In our tests on 74 crystals, none a known magnet or with a U, 83 quadrupole couplings lay typically 10% from the measured ones, but small ones can be far off, and in four salts with nearly degenerate d orbitals Fe's Mössbauer splittings were mostly 1.6 to 3 times too large."}, "notes": ["The gradients are for atoms at rest. Vzz is the tensor's principal value of largest size. A coupling is the size of eQVzz/h, for the isotope's tabulated quadrupole moment Q (Stone, IAEA, INDC(NDS)-0833, 2021). A site's number counts its element's sites in the structure's order.", "The gradients are those of the magnetic state, whose order, uneven filling of the orbitals or slight distortion can give a site a gradient or an asymmetry that the structure's symmetry forbids. Where it makes a site's atoms differ, the largest is given. An NQR line leaves out the hyperfine field of that order, which would split it."], "caution": "Some of these results are doubtful; see the notes after them.", "structure": {"cell": {"a": 7.044, "c": 3.359}, "sites": [["Ti", "3f", 0.4135, 0, 0], ["Ti", "3g", 0.7409, 0, 0.5], ["Ru", "1a", 0, 0, 0], ["As", "2d", "1/3", "2/3", 0.5]], "relaxed_in": "r²SCAN", "starting_structure": "a calculated one from the Alexandria database"}, "values": {"sites": {"Ti1": {"Vzz_1e21_V_per_m2": -2.89, "asymmetry": 0.83, "isotope": "49Ti", "quadrupole_coupling_size_MHz": 17.3, "highest_NQR_line_MHz": 3.42}, "Ti2": {"Vzz_1e21_V_per_m2": 1.75, "asymmetry": 0.63, "isotope": "49Ti", "quadrupole_coupling_size_MHz": 10.4, "highest_NQR_line_MHz": 2.14}, "Ru": {"Vzz_1e21_V_per_m2": 13.6, "asymmetry": 0.0, "isotope": "101Ru", "quadrupole_coupling_size_MHz": 152, "highest_NQR_line_MHz": 45.5}, "As": {"Vzz_1e21_V_per_m2": 1.39, "asymmetry": 0.0, "Vzz_axis": "along c", "isotope": "75As", "quadrupole_coupling_size_MHz": 10.5, "highest_NQR_line_MHz": 5.23}}}, "ground_state": {"method": "r²SCAN", "program": "dft", "energy_above_hull_meV_per_atom": 105, "magnetic_order": "ferromagnetic", "kind_of_order_is_decided_in_this_method": false}, "notes_on_the_results": {"notes": ["By Löwdin's projections, As's p orbital along the axis of Vzz holds 1.31 electrons, and the two across it 1.35 each on average. These counts move charge from anions to cations, so they compare only between sites with like neighbours, and to about 0.03 electron. In our tests an imbalance of under 0.2 electron followed the gradient poorly.", "At Ti1, Ti2 and Ru, a coarser mesh of k-points may change the gradient by up to a quarter, or by 0.04 × 10²¹ V/m² where it is small.", "Where the asymmetry is near 1, Vzz's sign and axis say little.", "The remaining notes are on the crystal's structure and ground state.", "The magnetic order is undecided, since the lowest states are too close to rank with confidence. DFT often gives a metal weak moments that the real one lacks, so this one's may not be real."]}, "run_times": {"this_property": ["r²SCAN single point with electric field gradients, 2 runs (9 atoms, spin-polarised): 71 s (1,539 k-points) and 85 s (3,456 k-points) on 16 vCPUs (Intel Xeon).", "r²SCAN single point (9 atoms, 735 k-points, spin-polarised): 3.2 min on 4 vCPUs (Intel Xeon).", "Together these used 54 vCPU-minutes."]}}